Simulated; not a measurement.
{"formula": "Na5SrCl7", "space_group": "Cmcm", "property": "band gap", "method": {"name": "HSE06, without phonons or spin–orbit coupling, but for the values that name the coupling", "program": "dft"}, "values": {"band_gap_eV": 6.49, "gap_type": "direct", "valence_top_at": "Γ", "conduction_bottom_at": "Γ", "least_direct_gap_eV": 6.49, "band_gap_with_spin_orbit_eV": 6.48}, "structure": {"cell": {"a": 3.998, "b": 13.071, "c": 23.345}, "sites": [["Na", "4a", 0, 0, 0], ["Na", "8f", 0, 0.2758, 0.0713], ["Na", "8f", 0, 0.4582, 0.6435], ["Sr", "4c", 0, 0.7948, 0.25], ["Cl", "4c", 0, 0.4532, 0.25], ["Cl", "8f", 0, 0.0933, 0.6114], ["Cl", "8f", 0, 0.1867, 0.1767], ["Cl", "8f", 0, 0.3646, 0.5361]], "relaxed_in": "r²SCAN", "starting_structure": "a calculated one from the Alexandria database"}, "ground_state": {"method": "r²SCAN", "program": "dft", "energy_above_hull_meV_per_atom": 13, "band_gap_eV": 5.9, "magnetic_order": "none"}, "notes_on_the_results": {"notes": ["The gap with spin–orbit coupling is HSE06's, less the 0.01 eV that the coupling takes from the gap in r²SCAN on this structure."], "on_the_method": {"known_error": "In our tests on 19 halides to which it gave over 6 eV, HSE06 was 2 eV narrower than the measured gap on average."}}, "run_times": {"this_property": ["HSE06 single point with band energies (26 atoms, 15 k-points, bands at 5 k-points): 56 s on 16 vCPUs (Intel Xeon).", "r²SCAN+SOC single point with band energies (26 atoms, 20 k-points, with a search for the band edges over many further k-points): 31 s on 16 vCPUs (Intel Xeon).", "Together these used 23 vCPU-minutes.", "Of these, the runs added for a study of the band edges with spin–orbit coupling (methods run: r²SCAN+SOC) used 8.3 vCPU-minutes.", "A calculation may also rest on runs that weren't added for it."]}}